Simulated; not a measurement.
{"formula": "Na3ScAl2Se6", "space_group": "C2/m", "property": "relaxed structure and formation energy", "method": {"name": "r²SCAN", "program": "dft", "known_error": "On compounds other than oxides and halides in our tests, it missed measured formation enthalpies by 0.06 eV per atom and volumes by 1.6% on average. Its competing phases and elements may have used any of our builds. Put on one zero, their energies agreed within 0.13 meV per atom in nine of ten, but about one magnetic run in fifty ended in another state."}, "notes": ["A learned potential took the relaxation's first steps, and DFT finished it. No distortion of lower symmetry was looked for, except any that an order of spins or orbitals brings, so the crystal may be unstable against one.", "The hull is built from a list of measured and predicted phases of these elements, in the same method. Most of those were relaxed by a learned potential and then loosely by DFT, which in a few left the potential's cell as it was.", "In our tests the cohesive energies of 22 transition metals missed by 0.4 eV per atom on average, and a compound carries its elements' errors in proportion.", "A label such as Na1 counts that element's sites, in the structure's order.", "Our list of phases has no other structure of this formula, so none was compared.", "The gap in r²SCAN is typically 20 to 30% too narrow, by our tests."], "structure": {"cell": {"a": 6.614, "b": 11.459, "c": 7.222, "beta": 107.82}, "sites": [["Na", "2a", 0, 0, 0], ["Na", "4g", 0, 0.337, 0], ["Sc", "2d", 0, 0.5, 0.5], ["Al", "4h", 0, 0.1673, 0.5], ["Se", "4i", 0.2218, 0, 0.7089], ["Se", "8j", 0.244, 0.3261, 0.7093]], "relaxed_in": "r²SCAN", "before_relaxation": {"source": "a calculated one from the Alexandria database", "space_group": "C2/m", "cell": {"a": 6.655, "b": 11.528, "c": 7.311, "beta": 107.7}, "sites": [["Na", "2a", 0, 0, 0], ["Na", "4g", 0, 0.3368, 0], ["Sc", "2d", 0, 0.5, 0.5], ["Al", "4h", 0, 0.1673, 0.5], ["Se", "4i", 0.2212, 0, 0.7076], ["Se", "8j", 0.2436, 0.3261, 0.7079]]}}, "values": {"formation_energy_eV_per_atom": -1.378, "energy_above_hull_meV_per_atom": 56, "cohesive_energy_eV_per_atom": 3.85, "band_gap_eV": 1.98, "gap_is_direct": false, "least_direct_gap_eV": 2.23, "density_g_per_cm3": 4.09, "volume_Å3_per_atom": 21.71, "magnetic_order": "none", "dimensions_of_bonding": 3, "is_polar": false, "nearest_neighbours_Å": {"Al–Se": 2.59, "Sc–Se": 2.71, "Na–Se": 2.91}, "neighbours": {"Na1": "6 Se (2 at 2.91 and 4 at 3.01 Å) [NaSe₆ octahedron, angles 78 to 102°]", "Na2": "6 Se (2 at 2.93, 2 at 2.99 and 2 at 3.02 Å) [NaSe₆ octahedron, angles 78 to 103°]", "Sc": "6 Se at 2.71 Å [ScSe₆ octahedron, angles 85 to 95°]", "Al": "6 Se (4 at 2.59 and 2 at 2.60 Å) [AlSe₆ octahedron, angles 85 to 92°]", "Se1": "2 Al at 2.60 Å, 1 Sc at 2.71 Å and 3 Na (1 at 2.91 and 2 at 2.99 Å)", "Se2": "2 Al at 2.59 Å, 1 Sc at 2.71 Å and 3 Na (1 at 2.93, 1 at 3.01 and 1 at 3.02 Å)"}, "shortest_distances_of_other_pairs_Å": {"Na–Na": 3.74, "Al–Al": 3.81, "Sc–Al": 3.81}, "lowest_mixture_of_other_formulas": [{"formula": "NaAlSe2", "space_group": "I-42d", "share_of_atoms": 0.667, "formation_energy_eV_per_atom": -1.23, "structure_is_from": "our own calculations"}, {"formula": "NaScSe2", "space_group": "R-3m", "share_of_atoms": 0.333, "formation_energy_eV_per_atom": -1.843, "structure_is_by_analogy": true}], "energy_above_that_mixture_meV_per_atom": 56}, "notes_on_the_results": {"notes": ["Through its 6 Se, each Na shares edges with 6 Na, 2 Sc and 4 Al, and corners with 2 Sc and 4 Al. Through its 6 Se, Sc shares edges with 6 Na and 6 Al, and corners with 6 Na. Through its 6 Se, Al shares edges with 6 Na, 3 Sc and 3 Al, and corners with 6 Na.", "The formation energy is relative to bcc Na, hcp Sc (ferromagnetic in r²SCAN, unlike the real metal; the moments lower that metal by about 40 meV per Sc atom), fcc Al and trigonal Se.", "No moments survive from a start with parallel spins.", "The band gap is indirect, from Γ to the zone-boundary point k = (0.5, 0.5, −0.5). The least direct gap lies at Γ. Here k is in the reciprocal axes of the conventional cell."]}, "run_times": {"relaxation_and_ground_state": ["The learned potential PET-MAD, first guess at the structure, which DFT may not use (12 atoms): 10 s on 4 vCPUs (Intel Xeon).", "r²SCAN single point, 2 runs (12 atoms): 14 s (36 k-points, spin-polarised) and 23 s (180 k-points) on 4 vCPUs (Intel Xeon).", "r²SCAN relaxation (12 atoms, 36 k-points, 4 steps): 35 s on 4 vCPUs (Intel Xeon).", "r²SCAN single point with band energies (12 atoms, 36 k-points, bands at 93 k-points): 11 s on 16 vCPUs (Intel Xeon).", "r²SCAN single point with band energies (12 atoms, 36 k-points, bands at 17 k-points): 11 s on 4 vCPUs (Intel Xeon).", "Together these used 9.1 vCPU-minutes."]}}